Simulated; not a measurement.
{"material": "amorphous SiO₂/largely crystalline HfO₂ with an oxide layer of 75% Ca and 25% Ti", "family": "dipole layers between amorphous silica and largely crystalline hafnia", "design": {"dopant": "Ti", "codopant": "Ca", "share": 75}, "added_cations_1e14_per_cm2": {"Ca": 5.44, "Ti": 1.81}, "method": "Learned potentials made this structure. NEP89 quenched the two films, and PET-MAD relaxed them, and then, with every mass set to 25 u, melted the middle of the stack at 5000 K, held it at 3200 K for 4.5 ps, cooled it to 1400 K in 9 ps and then to 100 K, and relaxed it. r²SCAN at 500 eV (PAW, Γ point, dipole correction) then relaxed it for up to 12 steps, towards 0.12 eV/Å. Atoms tagged 0 stayed where the potentials put them, and those tagged 2 moved as one body. The undoped stacks' and crystalline oxides' values were calculated beforehand in the DFT code, with the same PAW files. A threshold shift is the vacuum step of a blank, which is the same stack with a layer of HfO₂, less this stack's.", "check_against_measurements": "This method missed its check: for six elements, differences between mean shifts were 0.32 V off, where 0.25 was allowed and predicting no change gives 0.44. That supports a large change's direction, and not its size. The other quantities are unchecked. No measured shift was compared for Ca. Measured with Ti alone, in other stacks: about +0.25 V for 1 nm of its oxide (Maeng et al., Applied Physics Letters 96, 082905, 2010).", "limits": "There is no silicon channel, gate metal or fixed charge, and the layer was put at the interface by hand. The potentials have no explicit long-range electrostatics. PET-MAD's energies favour large dipoles more than r²SCAN's do, so it probably exaggerates differences between layers. The slab's free faces can set its gap. The melt's height is fixed by an assumed volume for each oxide, which the added thickness mostly repeats.", "note": "This is one small glass. Its step scatters from glass to glass by 0.6 to 1.2 V, depending on the layer, so only the mean of many is a prediction. A state's shares are as the DFT code divides it among the atoms, and another division would give other shares.", "zero_of_the_shifts": "The blank only adds HfO₂ to HfO₂, which should shift nothing, yet its vacuum step lies 0.26 ± 0.05 V from that of the stack with no layer, for an unknown cause. So the zero of these shifts is unsure by about that much, and those from the blank were mostly more negative than the measured ones.", "threshold_shift_of_all_cells_V": {"mean": -0.563, "standard_error": 0.072, "cells": 128, "mean_from_the_stack_with_no_layer": -0.298}, "r2SCAN": {"vacuum_step_hafnia_less_silica_eV": -1.481, "slab_gap_eV": 3.007, "highest_filled_state_shares": {"Si": 0.04, "O": 0.94, "Hf": 0.0, "Ti": 0.0, "Ca": 0.02}, "lowest_empty_state_shares": {"Si": 0.0, "O": 0.26, "Hf": 0.11, "Ti": 0.62, "Ca": 0.01}, "threshold_shift_V": -0.059, "largest_force_left_eV_per_angstrom": 0.117, "dopants": {"Ca": {"effective_coordination_number": 4.62, "oxygen_bond_angstrom": 2.338, "share_of_its_oxygens_on_Si": 0.57, "share_of_its_oxygens_on_Hf": 0.68}, "Ti": {"effective_coordination_number": 4.38, "oxygen_bond_angstrom": 1.863, "share_of_its_oxygens_on_Si": 0.11, "share_of_its_oxygens_on_Hf": 0.89}}, "Si_O_Si_bridges": 40, "oxygens_on_one_Si": 16, "O_O_bonds": 0}, "structure_from_the_learned_potentials": {"cell_angstrom": [10.5, 10.5, 29.0], "elements": "Si O Si O O O O Si Si Si O Si Si O O O O O Si O O O Si Si O O Si O O Si Si O Si O O O O O Si O O Si O O O O O Si Si O O O O Si Si O O O O O O Si Si O O O O Si O Si O O O Hf Hf O Hf Hf O Hf Hf O O O O O O O O O Hf Hf Hf O O O O O O O Hf Hf Hf Hf O O O O Hf O O O Hf O O Hf O O O O O Hf O O O O O Hf O O O O Hf O Hf Hf Hf Hf O O O O O Hf O Ti O Ca Ca O O O Ca Ca O O O Ca Ca O Ti O", "tags": "111110010000110110011101010101100001001110000101001011000001110010111011222111211211211111222111121211121212111112122212112122121112111112111221111111111111111111", "positions_angstrom": [[6.319, 6.869, 9.556], [0.901, 4.068, 12.72], [3.945, 2.352, 15.869], [3.666, 1.533, 12.342], [7.152, 0.737, 9.532], [4.228, 0.771, 5.997], [3.615, 0.023, 8.352], [0.735, 5.605, 9.681], [8.544, 1.323, 6.113], [1.654, 8.799, 6.617], [7.317, 7.693, 6.094], [6.32, 3.353, 6.149], [10.092, 4.926, 12.295], [7.411, 3.317, 9.83], [10.498, 6.438, 8.538], [6.476, 5.807, 10.785], [10.116, 5.474, 10.806], [3.289, 8.769, 6.448], [4.272, 9.977, 6.967], [6.65, 8.329, 10.163], [6.99, 6.796, 15.987], [10.104, 6.204, 13.356], [1.027, 1.058, 5.828], [6.439, 2.267, 9.203], [3.034, 5.487, 8.014], [5.126, 1.942, 10.191], [7.544, 6.204, 6.737], [1.964, 5.767, 14.687], [8.376, 9.32, 7.977], [5.06, 1.14, 11.634], [5.208, 5.839, 11.804], [3.107, 3.1, 7.123], [0.102, 6.146, 6.958], [7.594, 2.522, 5.564], [7.888, 10.376, 5.697], [10.404, 1.814, 11.759], [9.104, 5.886, 6.43], [1.35, 9.315, 8.159], [2.747, 4.866, 15.78], [9.622, 0.056, 10.04], [2.016, 6.518, 10.124], [2.081, 4.222, 7.658], [1.308, 1.248, 7.434], [0.946, 4.78, 6.651], [2.177, 1.953, 5.05], [1.243, 1.447, 14.163], [8.712, 1.345, 7.757], [6.106, 8.708, 11.687], [7.343, 9.203, 6.697], [6.665, 4.953, 6.156], [6.317, 1.518, 12.621], [1.139, 9.95, 5.57], [5.024, 9.977, 11.584], [3.456, 6.056, 9.496], [8.544, 0.18, 8.881], [5.803, 9.532, 7.089], [6.145, 2.661, 7.628], [0.892, 7.412, 6.309], [7.179, 6.339, 8.316], [5.118, 4.903, 13.079], [1.274, 4.127, 9.123], [0.38, 0.475, 11.017], [2.012, 0.276, 8.545], [4.918, 3.121, 5.312], [5.069, 7.453, 12.146], [10.025, 1.533, 5.468], [1.668, 0.746, 10.033], [0.315, 5.646, 14.721], [3.975, 5.202, 10.828], [3.613, 2.255, 5.823], [4.715, 7.001, 9.156], [7.358, 8.942, 12.616], [2.082, 9.628, 22.101], [9.088, 7.956, 23.231], [0.348, 5.52, 21.623], [1.874, 1.846, 19.072], [9.064, 2.672, 21.047], [0.299, 5.716, 17.798], [9.097, 4.53, 22.128], [8.819, 2.734, 16.878], [5.654, 8.042, 19.526], [7.338, 6.711, 23.359], [6.378, 9.206, 17.74], [7.466, 1.136, 20.849], [5.586, 1.564, 22.805], [0.508, 9.059, 19.868], [9.248, 9.814, 18.227], [8.714, 8.998, 15.655], [3.485, 6.111, 19.62], [7.472, 6.491, 19.735], [3.829, 0.229, 22.638], [7.33, 0.228, 22.65], [5.585, 7.965, 23.225], [3.848, 8.934, 19.397], [3.977, 3.698, 20.224], [7.353, 9.148, 19.989], [5.735, 1.473, 19.103], [3.84, 9.151, 23.941], [9.196, 7.266, 17.957], [9.088, 1.56, 22.821], [9.122, 8.201, 19.743], [10.108, 2.565, 13.754], [0.263, 0.674, 18.854], [3.848, 5.523, 21.621], [4.001, 2.864, 17.392], [2.087, 1.564, 22.803], [9.087, 4.588, 17.733], [2.077, 7.058, 21.424], [7.418, 5.918, 17.783], [3.801, 1.222, 20.872], [5.342, 2.415, 15.094], [8.012, 3.044, 15.09], [2.129, 2.614, 20.943], [5.598, 4.537, 22.118], [0.409, 6.255, 19.71], [0.327, 0.226, 22.648], [5.578, 7.057, 21.419], [3.838, 6.709, 23.362], [6.338, 4.272, 17.614], [0.334, 9.146, 23.95], [1.344, 10.1, 17.498], [7.364, 0.424, 18.735], [7.327, 9.149, 23.95], [10.416, 4.139, 15.201], [2.097, 4.534, 22.12], [0.338, 6.706, 23.368], [7.331, 3.673, 20.532], [7.353, 5.521, 21.621], [0.332, 3.643, 20.564], [7.5, 1.188, 16.806], [10.491, 1.647, 16.66], [5.587, 9.629, 22.089], [6.952, 1.209, 14.601], [1.44, 7.47, 17.685], [4.405, 4.761, 18.18], [10.421, 8.66, 16.76], [5.625, 2.497, 20.914], [2.084, 7.96, 23.23], [8.894, 3.914, 12.645], [1.994, 4.761, 17.237], [0.201, 1.118, 20.853], [9.091, 7.053, 21.423], [9.082, 9.624, 22.104], [2.149, 7.84, 19.526], [6.132, 9.898, 15.001], [1.353, 0.626, 15.783], [10.369, 6.646, 15.91], [9.391, 9.199, 13.394], [3.114, 3.667, 12.616], [0.722, 9.796, 12.04], [4.212, 5.366, 16.196], [5.483, 6.592, 18.214], [3.715, 0.702, 18.489], [6.194, 4.666, 14.995], [2.948, 3.406, 15.049], [9.011, 1.9, 18.915], [3.236, 0.873, 15.923], [2.651, 10.216, 13.044], [8.165, 2.132, 11.419], [8.808, 0.979, 13.774], [6.97, 8.69, 16.027], [0.846, 9.493, 15.087]]}, "structure_after_r2SCAN": {"cell_angstrom": [10.5, 10.5, 29.0], "elements": "Si O Si O O O O Si Si Si O Si Si O O O O O Si O O O Si Si O O Si O O Si Si O Si O O O O O Si O O Si O O O O O Si Si O O O O Si Si O O O O O O Si Si O O O O Si O Si O O O Hf Hf O Hf Hf O Hf Hf O O O O O O O O O Hf Hf Hf O O O O O O O Hf Hf Hf Hf O O O O Hf O O O Hf O O Hf O O O O O Hf O O O O O Hf O O O O Hf O Hf Hf Hf Hf O O O O O Hf O Ti O Ca Ca O O O Ca Ca O O O Ca Ca O Ti O", "tags": "111110010000110110011101010101100001001110000101001011000001110010111011222111211211211111222111121211121212111112122212112122121112111112111221111111111111111111", "positions_angstrom": [[6.347, 6.888, 9.559], [1.09, 4.039, 12.712], [4.212, 2.352, 15.966], [3.839, 1.522, 12.458], [7.17, 0.75, 9.539], [4.228, 0.771, 5.997], [3.615, 0.023, 8.352], [0.777, 5.641, 9.685], [8.544, 1.323, 6.113], [1.654, 8.799, 6.617], [7.317, 7.693, 6.094], [6.32, 3.353, 6.149], [10.29, 4.942, 12.369], [7.525, 3.352, 9.75], [10.498, 6.438, 8.538], [6.518, 5.819, 10.778], [10.238, 5.529, 10.891], [3.289, 8.769, 6.448], [4.272, 9.977, 6.967], [6.71, 8.338, 10.172], [7.277, 6.767, 16.096], [10.379, 6.205, 13.447], [1.027, 1.058, 5.828], [6.504, 2.295, 9.21], [3.034, 5.487, 8.014], [5.264, 2.026, 10.322], [7.544, 6.204, 6.737], [2.244, 5.743, 14.739], [8.376, 9.32, 7.977], [5.234, 1.16, 11.74], [5.281, 5.87, 11.827], [3.107, 3.1, 7.123], [0.102, 6.146, 6.958], [7.594, 2.522, 5.564], [7.888, 10.376, 5.697], [10.469, 1.815, 11.794], [9.104, 5.886, 6.43], [1.35, 9.315, 8.159], [3.029, 4.869, 15.855], [9.645, 0.085, 10.033], [2.061, 6.574, 10.092], [2.081, 4.222, 7.658], [1.308, 1.248, 7.434], [0.946, 4.78, 6.651], [2.177, 1.953, 5.05], [1.454, 1.44, 14.22], [8.712, 1.345, 7.757], [6.236, 8.712, 11.716], [7.343, 9.203, 6.697], [6.665, 4.953, 6.156], [6.51, 1.514, 12.72], [1.139, 9.95, 5.57], [5.191, 10.004, 11.639], [3.493, 6.065, 9.492], [8.544, 0.18, 8.881], [5.803, 9.532, 7.089], [6.145, 2.661, 7.628], [0.892, 7.412, 6.309], [7.179, 6.339, 8.316], [5.261, 4.924, 13.106], [1.289, 4.15, 9.132], [0.402, 0.48, 11.019], [2.012, 0.276, 8.545], [4.918, 3.121, 5.312], [5.176, 7.481, 12.183], [10.025, 1.533, 5.468], [1.693, 0.747, 10.039], [0.591, 5.624, 14.802], [4.013, 5.259, 10.87], [3.613, 2.255, 5.823], [4.745, 7.019, 9.158], [7.508, 8.902, 12.628], [2.424, 9.59, 22.218], [9.43, 7.919, 23.348], [0.69, 5.482, 21.74], [2.202, 1.796, 19.21], [9.405, 2.629, 21.172], [0.592, 5.694, 17.904], [9.439, 4.493, 22.245], [9.079, 2.705, 16.982], [5.982, 8.018, 19.649], [7.68, 6.674, 23.476], [6.697, 9.162, 17.884], [7.803, 1.098, 20.966], [5.928, 1.527, 22.922], [0.839, 9.018, 19.976], [9.56, 9.785, 18.356], [8.996, 8.959, 15.774], [3.79, 6.063, 19.722], [7.822, 6.442, 19.844], [4.171, 0.192, 22.755], [7.672, 0.191, 22.766], [5.927, 7.928, 23.341], [4.168, 8.896, 19.523], [4.324, 3.664, 20.345], [7.68, 9.107, 20.131], [6.062, 1.439, 19.223], [4.182, 9.114, 24.058], [9.511, 7.24, 18.06], [9.43, 1.523, 22.938], [9.449, 8.158, 19.857], [10.29, 2.537, 13.806], [0.578, 0.646, 18.96], [4.19, 5.486, 21.738], [4.281, 2.864, 17.494], [2.429, 1.527, 22.92], [9.391, 4.559, 17.814], [2.419, 7.02, 21.541], [7.737, 5.889, 17.88], [4.145, 1.185, 20.994], [5.624, 2.405, 15.218], [8.292, 2.992, 15.181], [2.476, 2.578, 21.073], [5.94, 4.5, 22.235], [0.74, 6.209, 19.823], [0.669, 0.189, 22.765], [5.921, 7.019, 21.536], [4.18, 6.672, 23.479], [6.653, 4.243, 17.675], [0.676, 9.109, 24.066], [1.629, 10.092, 17.565], [7.693, 0.387, 18.855], [7.67, 9.112, 24.066], [10.675, 4.115, 15.233], [2.439, 4.497, 22.236], [0.68, 6.668, 23.485], [7.672, 3.634, 20.657], [7.695, 5.484, 21.738], [0.675, 3.596, 20.698], [7.792, 1.133, 16.921], [10.762, 1.64, 16.739], [5.929, 9.592, 22.206], [7.196, 1.173, 14.706], [1.732, 7.452, 17.796], [4.734, 4.738, 18.269], [10.734, 8.634, 16.848], [5.967, 2.458, 21.035], [2.426, 7.922, 23.346], [9.07, 3.958, 12.749], [2.248, 4.74, 17.289], [0.515, 1.061, 20.966], [9.433, 7.016, 21.54], [9.424, 9.586, 22.22], [2.471, 7.792, 19.634], [6.424, 9.858, 15.119], [1.605, 0.626, 15.848], [10.678, 6.614, 16.009], [9.537, 9.153, 13.449], [3.29, 3.659, 12.67], [0.766, 9.803, 12.04], [4.492, 5.372, 16.296], [5.818, 6.554, 18.354], [4.04, 0.679, 18.593], [6.457, 4.677, 15.016], [3.238, 3.407, 15.133], [9.331, 1.878, 19.028], [3.489, 0.888, 16.024], [2.735, 10.188, 12.996], [8.26, 2.292, 11.432], [9.027, 0.92, 13.878], [7.259, 8.663, 16.158], [1.094, 9.481, 15.152]]}, "run_times": ["melt and quench of 2 cells with the learned potential PET-MAD, 64 runs (162 atoms): 3,599 to 6,695 s each on 4 vCPUs (AMD EPYC, Intel Xeon).", "r²SCAN relaxation, 128 runs (162 atoms): 122 to 796 s each on 16 vCPUs (AMD EPYC, Intel Xeon).", "HSE06 single point, 4 runs (162 atoms): 448 to 781 s each on 16 vCPUs (AMD EPYC, Intel Xeon)."]}